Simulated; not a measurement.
{"material": "monolayer antimonene on Cu(110)", "family": "contacts to monolayer semiconductors", "design": {"channel": "antimonene", "contact": "Cu", "face": "(110)"}, "system": "monolayer antimonene on Cu(110)", "channel": "antimonene", "contact": "Cu", "contact_structure": "fcc", "contact_face": "(110)", "method": "One unstrained sheet on a slab of the contact, relaxed in r²SCAN+rVV10 by our DFT code, with 0.1 eV of Gaussian smearing, from a structure that the learned potential PET-MAD had chosen and relaxed. The Fermi level and the electrostatic potential are from r²SCAN+rVV10 single points in our DFT code. The work of separation is from r²SCAN+rVV10 single points on the whole and its two parts, in our DFT code. The free sheet's HSE06 band edges, from our DFT code, with corrections for spin–orbit coupling and the k-mesh from r²SCAN+rVV10 in VASP 6.6.1 (our patched build), are placed by the electrostatic potential at the sheet's innermost atoms. The values are the cells' weighted mean. The sheet can shift the work function even of this contact's underside, so that is taken from a single point on each bare slab, with the contact's atoms left in place, in r²SCAN+rVV10 in our DFT code. The change in the vacuum level is counted from that bare underside too, so it includes any change that the sheet makes by moving the contact's top atoms.", "check_against_measurements": {"summary": "Against published spectra of 18 monolayers on clean conductors (such as those of Bruix et al.), hole barriers were 0.20 eV off (root mean square, and 0.64 at worst), and the change from one channel to another 0.13 eV off, while three monolayer transistors' electron barriers (Xing et al. and Liu et al.) were 0.16 to 0.63 eV under the calculated ones. The change from one contact to another is much less sure: in those spectra it was 0.23 eV off, no better than predicting no change (0.20), and in devices, mostly of thicker flakes that were calculated as one sheet, it was 0.34 eV off against 0.42, a gain that rests on one laboratory's series, with only 5 of 14 large calculated changes measured at half their size or more. One more measured contact gave no result, as its relaxation didn't settle. A later comparison, with one spectrum each of MoSSe, WSSe, PtTe₂, phosphorene, arsenene and PbI₂ (such as that of Sakano et al.), was worse: their hole barriers were 0.38 eV off (0.73 for phosphorene), and a change of channel 0.41 eV, against 0.73 for predicting none. Beyond those, only the dichalcogenides of Mo and W, PtSe₂, InSe and GaSe were compared. The other properties, the metallic compounds and most of the other contacts weren't.", "properties": {"electron barrier": {"bar": "missed, with an error of 0.23 eV in a change of contact in spectra, against 0.20 for predicting no change, though it met the bar in devices and, over all the spectra, for a change of channel", "least_change_taken_as_resolved": "0.45 eV"}, "hole barrier": {"bar": "missed, with an error of 0.23 eV in a change of contact in spectra, against 0.20 for predicting no change, though it met the bar in devices and, over all the spectra, for a change of channel", "least_change_taken_as_resolved": "0.45 eV"}}, "failed": {"a barrier's change between two contacts, against spectra": "an error in a change of 0.23 eV, against a bar of 0.40 and 0.20 for predicting no change, though it beat that against devices"}}, "limits": "This is an ideal, clean and static contact to an undoped sheet, unlike a metal that is evaporated straight onto one. The free sheet's edges are moved rigidly, which leaves out the contact's screening of the gap and the mixing of their states. Barriers read from transistors can be far lower. Only pure Fe, Co and Ni have spin, and no charge density wave is looked for, though a contact's free top layer can relax into one. A thin slab's work function and the change in its vacuum level swing with its thickness, and the sheet can settle differently on each slab. Here the two slabs' changes are 0.25 eV apart (5.6% of the work function).", "caution": "Some of these results are doubtful; see the notes after them.", "definitions": "The electron barrier is the sheet's conduction edge less the Fermi level, and the hole barrier the Fermi level less its valence edge. The spacing is between the two facing planes of atoms. The work of separation parts the two without letting either relax.", "free_sheet": {"structure": "buckled honeycomb", "lattice_A": [4.071, 4.071], "ionisation_energy_eV": 4.9, "electron_affinity_eV": 3.431}, "values": {"electron_barrier_eV": 0.632, "hole_barrier_eV": 0.838, "work_function_of_slab_underside_eV": 4.476, "vacuum_level_change_on_adding_sheet_eV": -0.368, "rigid_work_of_separation_J_per_m2": 1.206, "spacing_between_outer_planes_A": 2.389}, "cells": [{"contact_thickness": "7 planes", "contact_strains": [0.0104, -0.01], "area_A2": 71.75, "weight": 0.5, "values": {"electron_barrier_eV": 0.704, "hole_barrier_eV": 0.765, "work_function_of_slab_underside_eV": 4.42, "vacuum_level_change_on_adding_sheet_eV": -0.244, "rigid_work_of_separation_J_per_m2": 1.167, "spacing_between_outer_planes_A": 2.4}, "largest_force_eV_per_A": 0.005, "structure_from_learned_potential": {"cell_A": [[0.0, 7.051, 0.0], [-10.177, -3.525, 0.0], [0.0, 0.0, 25.559]], "symbols": ["Sb", "Sb", "Sb", "Sb", "Sb", "Sb", "Sb", "Sb", "Sb", "Sb", "Cu", "Cu", "Cu", "Cu", "Cu", "Cu", "Cu", "Cu", "Cu", "Cu", "Cu", "Cu", "Cu", "Cu", "Cu", "Cu", "Cu", "Cu", "Cu", "Cu", "Cu", "Cu", "Cu", "Cu", "Cu", "Cu", "Cu", "Cu", "Cu", "Cu", "Cu", "Cu", "Cu", "Cu", "Cu", "Cu", "Cu", "Cu", "Cu", "Cu", "Cu", "Cu", "Cu", "Cu", "Cu", "Cu", "Cu", "Cu", "Cu", "Cu", "Cu", "Cu", "Cu", "Cu", "Cu", "Cu"], "positions_A": [[-9.918, 3.672, 16.918], [-7.864, 4.846, 18.558], [-5.897, 3.637, 16.817], [-3.826, 4.84, 18.452], [-7.905, 7.196, 16.917], [-5.801, 8.371, 18.497], [-1.745, 3.638, 16.82], [0.217, 4.847, 18.559], [-3.819, 7.145, 16.759], [-1.848, 8.372, 18.501], [-0.02, 3.513, 14.484], [0.007, 0.002, 14.438], [-2.552, 3.53, 14.427], [-2.548, -0.008, 14.457], [-5.088, 3.529, 14.426], [-5.093, -0.006, 14.457], [-7.62, 3.514, 14.483], [-7.647, 0.002, 14.438], [-8.91, 1.762, 13.255], [-8.904, -1.764, 13.255], [-1.268, 5.299, 13.249], [-1.275, 1.752, 13.244], [-3.819, 5.282, 13.233], [-3.819, 1.771, 13.247], [-6.37, -1.751, 13.249], [-6.363, 1.751, 13.244], [-7.632, 3.525, 11.978], [-7.632, 0.0, 11.978], [-10.177, -3.525, 11.978], [-10.177, 0.0, 11.978], [-2.544, 0.0, 11.978], [-2.544, 3.525, 11.978], [-5.088, 0.0, 11.978], [-5.088, 3.525, 11.978], [-6.36, -1.763, 10.703], [-6.36, 1.763, 10.703], [-8.904, -1.763, 10.703], [-8.904, 1.763, 10.703], [-1.272, 1.763, 10.703], [-1.272, 5.288, 10.703], [-3.816, 1.763, 10.703], [-3.816, 5.288, 10.703], [-5.088, 0.0, 9.461], [-5.088, 3.525, 9.461], [-7.632, 0.0, 9.461], [-7.632, 3.525, 9.461], [0.0, 3.525, 9.461], [0.0, 7.05, 9.461], [-2.544, 3.525, 9.461], [-2.544, 0.0, 9.461], [-3.816, 1.763, 8.145], [-3.816, 5.288, 8.145], [-6.36, 1.763, 8.145], [-6.36, -1.763, 8.145], [-8.904, 1.763, 8.145], [-8.904, -1.763, 8.145], [-1.272, 5.288, 8.145], [-1.272, 1.763, 8.145], [-2.544, 3.525, 7.0], [-2.544, 0.0, 7.0], [-5.088, 3.525, 7.0], [-5.088, 0.0, 7.0], [-7.632, 3.525, 7.0], [-7.632, 0.0, 7.0], [0.0, 0.0, 7.0], [0.0, 3.525, 7.0]]}, "structure_after_dft": {"cell_A": [[0.0, 7.051, 0.0], [-10.177, -3.525, 0.0], [0.0, 0.0, 25.559]], "symbols": ["Sb", "Sb", "Sb", "Sb", "Sb", "Sb", "Sb", "Sb", "Sb", "Sb", "Cu", "Cu", "Cu", "Cu", "Cu", "Cu", "Cu", "Cu", "Cu", "Cu", "Cu", "Cu", "Cu", "Cu", "Cu", "Cu", "Cu", "Cu", "Cu", "Cu", "Cu", "Cu", "Cu", "Cu", "Cu", "Cu", "Cu", "Cu", "Cu", "Cu", "Cu", "Cu", "Cu", "Cu", "Cu", "Cu", "Cu", "Cu", "Cu", "Cu", "Cu", "Cu", "Cu", "Cu", "Cu", "Cu", "Cu", "Cu", "Cu", "Cu", "Cu", "Cu", "Cu", "Cu", "Cu", "Cu"], "positions_A": [[-9.926, 3.68, 16.936], [-7.876, 4.856, 18.548], [-5.91, 3.666, 16.825], [-3.83, 4.863, 18.424], [-7.911, 7.207, 16.933], [-5.815, 8.393, 18.48], [-1.747, 3.663, 16.832], [0.218, 4.854, 18.552], [-3.826, 7.189, 16.772], [-1.843, 8.39, 18.487], [-0.018, 3.514, 14.494], [0.01, 0.007, 14.449], [-2.552, 3.528, 14.433], [-2.541, -0.007, 14.466], [-5.079, 3.523, 14.433], [-5.094, -0.002, 14.464], [-7.615, 3.517, 14.494], [-7.642, 0.004, 14.448], [-8.907, 1.763, 13.256], [-8.902, -1.763, 13.253], [-1.266, 5.299, 13.253], [-1.271, 1.752, 13.241], [-3.816, 5.283, 13.234], [-3.816, 1.768, 13.248], [-6.366, -1.752, 13.253], [-6.362, 1.752, 13.24], [-7.632, 3.525, 11.98], [-7.632, 0.0, 11.98], [-10.177, -3.525, 11.98], [-10.177, 0.0, 11.98], [-2.544, 0.0, 11.98], [-2.544, 3.525, 11.98], [-5.088, 0.0, 11.98], [-5.088, 3.525, 11.98], [-6.36, -1.763, 10.7], [-6.36, 1.763, 10.7], [-8.904, -1.763, 10.7], [-8.904, 1.763, 10.7], [-1.272, 1.763, 10.7], [-1.272, 5.288, 10.7], [-3.816, 1.763, 10.7], [-3.816, 5.288, 10.7], [-5.088, 0.0, 9.459], [-5.088, 3.525, 9.459], [-7.632, 0.0, 9.459], [-7.632, 3.525, 9.459], [0.0, 3.525, 9.459], [0.0, 7.05, 9.459], [-2.544, 3.525, 9.459], [-2.544, 0.0, 9.459], [-3.816, 1.763, 8.145], [-3.816, 5.288, 8.145], [-6.36, 1.763, 8.145], [-6.36, -1.763, 8.145], [-8.904, 1.763, 8.145], [-8.904, -1.763, 8.145], [-1.272, 5.288, 8.145], [-1.272, 1.763, 8.145], [-2.544, 3.525, 6.996], [-2.544, 0.0, 6.996], [-5.088, 3.525, 6.996], [-5.088, 0.0, 6.996], [-7.632, 3.525, 6.996], [-7.632, 0.0, 6.996], [0.0, 0.0, 6.996], [0.0, 3.525, 6.996]]}}, {"contact_thickness": "8 planes", "contact_strains": [0.0104, -0.01], "area_A2": 71.75, "weight": 0.5, "values": {"electron_barrier_eV": 0.559, "hole_barrier_eV": 0.91, "work_function_of_slab_underside_eV": 4.532, "vacuum_level_change_on_adding_sheet_eV": -0.493, "rigid_work_of_separation_J_per_m2": 1.244, "spacing_between_outer_planes_A": 2.378}, "largest_force_eV_per_A": 0.007, "structure_from_learned_potential": {"cell_A": [[0.0, 7.051, 0.0], [-10.177, -3.525, 0.0], [0.0, 0.0, 26.832]], "symbols": ["Sb", "Sb", "Sb", "Sb", "Sb", "Sb", "Sb", "Sb", "Sb", "Sb", "Cu", "Cu", "Cu", "Cu", "Cu", "Cu", "Cu", "Cu", "Cu", "Cu", "Cu", "Cu", "Cu", "Cu", "Cu", "Cu", "Cu", "Cu", "Cu", "Cu", "Cu", "Cu", "Cu", "Cu", "Cu", "Cu", "Cu", "Cu", "Cu", "Cu", "Cu", "Cu", "Cu", "Cu", "Cu", "Cu", "Cu", "Cu", "Cu", "Cu", "Cu", "Cu", "Cu", "Cu", "Cu", "Cu", "Cu", "Cu", "Cu", "Cu", "Cu", "Cu", "Cu", "Cu", "Cu", "Cu", "Cu", "Cu", "Cu", "Cu", "Cu", "Cu", "Cu", "Cu"], "positions_A": [[-9.368, 0.122, 18.088], [-7.408, 1.33, 19.832], [-5.354, 0.153, 18.189], [-3.251, 1.33, 19.769], [-7.365, 3.679, 18.188], [-5.313, 4.854, 19.832], [-1.268, 0.106, 18.029], [0.707, 1.332, 19.77], [-3.346, 3.647, 18.089], [-1.272, 4.849, 19.72], [-0.008, 3.528, 15.697], [-0.001, -0.007, 15.726], [-2.543, 3.528, 15.697], [-2.549, -0.006, 15.728], [-5.075, 3.516, 15.755], [-5.103, 0.0, 15.709], [-7.624, 3.526, 15.709], [-7.651, -0.009, 15.755], [-8.9, 1.773, 14.516], [-8.905, -1.773, 14.513], [-1.274, 5.282, 14.502], [-1.274, 1.77, 14.514], [-3.825, 5.299, 14.516], [-3.82, 1.752, 14.513], [-6.36, -1.763, 14.523], [-6.364, 1.762, 14.523], [-7.632, 3.525, 13.245], [-7.632, 0.0, 13.245], [-10.177, -3.525, 13.245], [-10.177, 0.0, 13.245], [-2.544, 0.0, 13.245], [-2.544, 3.525, 13.245], [-5.088, 0.0, 13.245], [-5.088, 3.525, 13.245], [-6.36, -1.763, 11.972], [-6.36, 1.763, 11.972], [-8.904, -1.763, 11.972], [-8.904, 1.763, 11.972], [-1.272, 1.763, 11.972], [-1.272, 5.288, 11.972], [-3.816, 1.763, 11.972], [-3.816, 5.288, 11.972], [-5.088, 0.0, 10.715], [-5.088, 3.525, 10.715], [-7.632, 0.0, 10.715], [-7.632, 3.525, 10.715], [0.0, 3.525, 10.715], [0.0, 7.05, 10.715], [-2.544, 3.525, 10.715], [-2.544, 0.0, 10.715], [-3.816, 1.763, 9.458], [-3.816, 5.288, 9.458], [-6.36, 1.763, 9.458], [-6.36, -1.763, 9.458], [-8.904, 1.763, 9.458], [-8.904, -1.763, 9.458], [-1.272, 5.288, 9.458], [-1.272, 1.763, 9.458], [-2.544, 3.525, 8.152], [-2.544, 0.0, 8.152], [-5.088, 3.525, 8.152], [-5.088, 0.0, 8.152], [-7.632, 3.525, 8.152], [-7.632, 0.0, 8.152], [0.0, 0.0, 8.152], [0.0, 3.525, 8.152], [-1.272, 5.288, 7.0], [-1.272, 1.763, 7.0], [-3.816, 5.288, 7.0], [-3.816, 1.763, 7.0], [-6.36, -1.763, 7.0], [-6.36, 1.763, 7.0], [-8.904, -1.763, 7.0], [-8.904, 1.763, 7.0]]}, "structure_after_dft": {"cell_A": [[0.0, 7.051, 0.0], [-10.177, -3.525, 0.0], [0.0, 0.0, 26.832]], "symbols": ["Sb", "Sb", "Sb", "Sb", "Sb", "Sb", "Sb", "Sb", "Sb", "Sb", "Cu", "Cu", "Cu", "Cu", "Cu", "Cu", "Cu", "Cu", "Cu", "Cu", "Cu", "Cu", "Cu", "Cu", "Cu", "Cu", "Cu", "Cu", "Cu", "Cu", "Cu", "Cu", "Cu", "Cu", "Cu", "Cu", "Cu", "Cu", "Cu", "Cu", "Cu", "Cu", "Cu", "Cu", "Cu", "Cu", "Cu", "Cu", "Cu", "Cu", "Cu", "Cu", "Cu", "Cu", "Cu", "Cu", "Cu", "Cu", "Cu", "Cu", "Cu", "Cu", "Cu", "Cu", "Cu", "Cu", "Cu", "Cu", "Cu", "Cu", "Cu", "Cu", "Cu", "Cu"], "positions_A": [[-9.38, 0.178, 18.05], [-7.409, 1.364, 19.761], [-5.35, 0.194, 18.151], [-3.258, 1.376, 19.713], [-7.376, 3.722, 18.151], [-5.32, 4.888, 19.762], [-1.276, 0.173, 17.996], [0.703, 1.378, 19.711], [-3.348, 3.699, 18.05], [-1.279, 4.902, 19.663], [-0.009, 3.526, 15.673], [0.005, -0.008, 15.707], [-2.535, 3.525, 15.673], [-2.55, -0.006, 15.707], [-5.073, 3.513, 15.741], [-5.097, 0.009, 15.687], [-7.623, 3.534, 15.687], [-7.649, -0.013, 15.741], [-8.898, 1.77, 14.518], [-8.904, -1.77, 14.503], [-1.272, 5.288, 14.495], [-1.272, 1.763, 14.517], [-3.824, 5.295, 14.52], [-3.817, 1.756, 14.502], [-6.356, -1.761, 14.517], [-6.365, 1.764, 14.518], [-7.632, 3.525, 13.237], [-7.632, 0.0, 13.237], [-10.177, -3.525, 13.237], [-10.177, 0.0, 13.237], [-2.544, 0.0, 13.237], [-2.544, 3.525, 13.237], [-5.088, 0.0, 13.237], [-5.088, 3.525, 13.237], [-6.36, -1.763, 11.977], [-6.36, 1.763, 11.977], [-8.904, -1.763, 11.977], [-8.904, 1.763, 11.977], [-1.272, 1.763, 11.977], [-1.272, 5.288, 11.977], [-3.816, 1.763, 11.977], [-3.816, 5.288, 11.977], [-5.088, 0.0, 10.722], [-5.088, 3.525, 10.722], [-7.632, 0.0, 10.722], [-7.632, 3.525, 10.722], [0.0, 3.525, 10.722], [0.0, 7.05, 10.722], [-2.544, 3.525, 10.722], [-2.544, 0.0, 10.722], [-3.816, 1.763, 9.473], [-3.816, 5.288, 9.473], [-6.36, 1.763, 9.473], [-6.36, -1.763, 9.473], [-8.904, 1.763, 9.473], [-8.904, -1.763, 9.473], [-1.272, 5.288, 9.473], [-1.272, 1.763, 9.473], [-2.544, 3.525, 8.171], [-2.544, 0.0, 8.171], [-5.088, 3.525, 8.171], [-5.088, 0.0, 8.171], [-7.632, 3.525, 8.171], [-7.632, 0.0, 8.171], [0.0, 0.0, 8.171], [0.0, 3.525, 8.171], [-1.272, 5.288, 7.027], [-1.272, 1.763, 7.027], [-3.816, 5.288, 7.027], [-3.816, 1.763, 7.027], [-6.36, -1.763, 7.027], [-6.36, 1.763, 7.027], [-8.904, -1.763, 7.027], [-8.904, 1.763, 7.027]]}}], "notes_on_the_results": {"notes": ["the sheet is chemically bound, by over 1 J/m², so mixed states may lie in its gap, and the barriers only say where the free sheet's edges would lie"]}, "run_times": ["starting structure from the learned potential PET-MAD, 2 runs (66 to 74 atoms): 48 to 53 s each on 16 vCPUs (AMD EPYC).", "r²SCAN+rVV10 relaxation in our DFT code, 2 runs (66 to 74 atoms): 460 to 663 s each on 16 vCPUs (AMD EPYC).", "r²SCAN+rVV10 single point in our DFT code (66 atoms): 271 s on 16 vCPUs (Intel Xeon).", "r²SCAN+rVV10 single points on the whole and its two parts in our DFT code, 2 runs (66 to 74 atoms): 462 to 1,221 s each on 16 vCPUs (Intel Xeon).", "r²SCAN+rVV10 single point in our DFT code (74 atoms): 205 s on 60 vCPUs (AMD EPYC).", "single point in r²SCAN+rVV10, in our DFT code, 2 runs (56 to 64 atoms): 92 to 142 s each on 16 vCPUs (AMD EPYC, Intel Xeon)."]}